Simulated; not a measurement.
{"formula": "Cu2WO4", "space_group": "P-1", "property": "point defect", "of": {"defect": "Mg on Cu's site", "site": ["Cu", "2i", 0.2193, 0.7041, 0.4013]}, "method": {"name": "r²SCAN supercell at one k-point, searched from several starting structures in PBEsol, corrected for its size, and set against HSE06's band edges", "program": "VASP 6.6.1, with our DFT code for the band edges and the permittivity, and pydefect 0.10.1 for the correction", "known_error": "Twenty donors' levels were 0.15 eV from measured ones on average, but the seven deeper than 0.1 eV were 0.4 off and the worst 1.4; formation energies were 0.5 eV off for Schottky and Frenkel pairs, nearly all in halides, and a like calculation of neutral oxygen vacancies was 0.8 eV off."}, "notes": ["Charges from +1 to −1 were calculated, in a supercell of 84 atoms whose images lie 10.1 Å apart. There, at one mean-value k-point, away from Γ, VASP relaxed ten defect structures with PBEsol, and then, with r²SCAN, the best at each charge that the defect held. A relaxation stops, often at its first step in the second functional, once it is predicted to gain under 4 meV more in the first or 8 meV in the second, and that gain is counted. One that runs out of steps may have up to 50 meV left. The size correction (after Kumagai and Oba) uses a static permittivity of 10.8 to 12.5 by axis. Of three sites it is on the one that is lowest at a charge of +1, by 0.91 and 1.42 eV in PBEsol. Its other charges were started only there, and on another site its levels may differ. Of the five sites that Cu has, only three were calculated.", "The remaining notes are on the crystal's structure and ground state.", "r²SCAN binds monovalent Cu in oxides too weakly against divalent Cu and the metal, by about 0.1 eV for each Cu atom in our test against measurement. So it makes Cu₂O unstable against CuO and Cu, though the real one is stable.", "r²SCAN puts Cu's and Ag's filled d levels too high, so such a compound's gap is typically 0.8 to 1.5 eV too narrow, and can close."], "caution": "Some of these results are doubtful; see the notes after them.", "structure": {"cell": {"a": 5.861, "b": 7.89, "c": 8.142, "alpha": 110.19, "beta": 95.1, "gamma": 93}, "sites": [["Cu", "1a", 0, 0, 0], ["Cu", "1b", 0, 0, 0.5], ["Cu", "2i", 0.1283, 0.3617, 0.0481], ["Cu", "2i", 0.143, 0.2423, 0.3368], ["Cu", "2i", 0.2193, 0.7041, 0.4013], ["W", "2i", 0.3475, 0.638, 0.7747], ["W", "2i", 0.4913, 0.072, 0.8201], ["O", "2i", 0.1341, 0.6645, 0.6025], ["O", "2i", 0.1389, 0.5415, 0.8754], ["O", "2i", 0.2493, 0.0652, 0.6696], ["O", "2i", 0.2801, 0.8215, 0.2472], ["O", "2i", 0.2921, 0.9226, 0.9488], ["O", "2i", 0.4196, 0.2871, 0.0086], ["O", "2i", 0.4342, 0.1735, 0.2867], ["O", "2i", 0.489, 0.4536, 0.658]], "relaxed_in": "r²SCAN", "starting_structure": "a calculated one from the Materials Project"}, "values": {"host_band_gap_eV": 2.34, "stable_charges": [1, 0], "further_charges_may_be_stable": true, "transition_levels": [{"charges": "+1/0", "above_valence_band_eV": 1.68, "below_conduction_band_eV": 0.66, "kind": "electron localised at the defect"}], "formation_energy_with_fermi_level_at_valence_band_top_eV": {"+1": 0.28, "0": 1.95, "-1": 4.83}, "formation_energy_with_fermi_level_in_mid_gap_eV": 1.45, "growth_for_these_energies": {"favours_the_defect": "most", "chemical_potentials_from_elements_at_0_K_eV": {"Mg": -5.13, "Cu": 0.0}, "in_equilibrium_with": ["the phases into which the crystal would decompose, in its place", "elemental Cu", "solid MgWO₄ from the Materials Project"]}, "unpaired_electrons": {"+1": 0, "0": 1}, "capture_of_a_carrier": {"charge_before": 0, "captures": "hole", "zero_phonon_line_eV": 1.68, "relaxation_energy_eV": 0.32, "mean_phonon_energy_meV": 70, "huang_rhys_factor": 4.5, "classical_barrier_to_nonradiative_capture_eV": 1.46, "emission_peak_if_radiative_eV": 1.36, "emission_width_at_300_K_eV": 0.38}}, "ground_state": {"method": "r²SCAN", "program": "our DFT code", "energy_above_hull_meV_per_atom": 54, "magnetic_order": "none"}, "notes_on_the_results": {"notes": ["Aligned by the mean electrostatic potential, HSE06's valence-band top lies 0.76 eV below r²SCAN's, and its conduction-band bottom 0.28 eV above r²SCAN's, whose gap is 1.29 eV with the supercell's settings. These values leave out spin–orbit coupling, which narrows the ground state's gap by 0.05 eV. Unless it is said below, a deep level stays put while those edges move, so its depth changes by that edge's shift.", "At the level (+1/0) the electron is localised on a single W (one with 6 O neighbours). Its energy is taken from the orbital that it fills, in the distorted cell with that orbital empty, since r²SCAN would spread it out, and moves with the conduction-band bottom from r²SCAN to HSE06. It isn't known whether the defect can turn negative, since no starting structure put a second electron into the first one's distortion.", "At a charge of +1, it has 4 O at 1.95 to 2.06 Å, where Cu had 3 O at 1.85 to 2.16 Å, and lies 0.6 Å off the site. At a charge of 0 the defect has the localised electron. 56% of its orbital is on one W, with 7% on another W nearby. The first W's 6 bonds to O, of 1.74 to 2.26 Å, lengthen by between 0.00 and 0.06 Å.", "These energies put the crystal 54 meV per atom above its competing phases of other formulas, so it is taken as level with them, which narrows the chemical potentials' range or fixes them.", "At a charge of 0 the defect can capture a hole from the valence-band top, which frees 1.68 eV. The atoms then move, by 1.8 amu^½ Å in mass-weighted distance, and give 0.32 eV to phonons, so the emission peaks at 1.36 eV. Of that relaxation, 0.11 eV is the correction for the cell's size, mostly for the ions' polarisation beyond it. The motion and its forces are only those within the cell. By the forces that set off that motion, the phonons' mean energy is 70 meV, and so the Huang–Rhys factor is 4.5. That makes the band 0.35 eV wide at half its height in the cold, and 0.38 eV at 300 K. The two states' parabolas cross 1.5 eV up, which is the classical barrier to capture without light. Any error in HSE06's gap passes into these energies. Stiff modes rule the phonons' mean energy, so the Huang–Rhys factor is a lower bound. In our tests in GaN, this method's emission peaks were 0.15 to 0.9 eV too low.", "At a charge of −1 the extra electrons spread widely from each of the search's usual starting structures that settled in PBEsol, whose conduction band lies too low. So four distorted starting structures were relaxed again at a k-point where that band lies 0.05 eV higher. None gave a settled structure with those electrons localised in the gap. A DX centre isn't ruled out.", "O₂ is taken as no richer than at 1000 K and 1 bar, and all else is at 0 K. No growth is in equilibrium with so unstable a crystal. Its own atoms' chemical potentials are on average 0.05 eV higher than those that are used, and one element's may be several times that, which would shift the formation energies, but not the levels.", "At a charge of −1, where it isn't stable, the last carriers may be the band's own, which only so small a cell holds near the defect. Only the nearest neighbours are listed, so longer bonds may be left out.", "The remaining notes are on the crystal's structure and ground state.", "Learned potentials relaxed some other structures of this formula and put them higher, and DFT didn't calculate them, so one may still be lower."]}, "run_times": {"this_property": ["Our DFT code, r²SCAN single point (28 atoms, 36 k-points): 11 s on 16 vCPUs (AMD EPYC).", "Our DFT code, HSE06 single point with band energies (28 atoms, 48 k-points, bands at 4 k-points): 4.4 min on 32 vCPUs (AMD EPYC).", "Our DFT code, r²SCAN single point with band energies (28 atoms, 60 k-points, bands at 4 k-points): 11 s on 16 vCPUs (AMD EPYC).", "Our DFT code, r²SCAN DFPT Γ-point phonons, permittivity and Born charges with their ground state (28 atoms, 72 k-points, further k-points of its own for the field's response): 3.0 min on 16 vCPUs (AMD EPYC).", "pydefect, finite-size charge corrections, 18 runs: 2 to 5 s each on 4 vCPUs, summing to 54 s.", "Its runs, timed or not, include those on the perfect crystal, and any on an element, but not those behind its hull of competing phases."]}}